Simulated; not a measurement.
{"material": "Pnma Co₂Si(001) on P6₃/mmc V₂AlC(0001)", "family": "joints between two conductors", "design": {"substrate": "V2AlC", "film": "Co2Si", "fit": 1}, "method": "One abrupt interface between two stoichiometric slabs in vacuum, at 0 K, with the film strained to the substrate. Indices are on the axes of each space group's standard setting. Each crystal was relaxed beforehand in r²SCAN+rVV10 in VASP. The learned potential PET-MAD ranked its faces and endings, and with D3 chose the arrangement, and but for magnetic metals and some other magnets set the film's thinning and inner displacements and each slab's far face, which DFT holds as they are. r²SCAN+rVV10 in our DFT code (PAW, 480 eV, dipole correction) relaxed up to 6 Å on each side of the interface, and the same atoms of each slab alone, for up to three pairs of endings. The values are those of the pair with the highest work of separation less the cost of its two cuts, which is the potential's less what the bare slabs gain in DFT.", "check_against_measurements": {"summary": "The works were compared with published values for 30 pairs. The 6 pairs of solid elements, whose values rest on estimated surface energies, were 0.27 J/m² off (root mean square), but the 24 of a metal on a carbide, nitride or boride, mostly measured as liquid drops and then raised by 28% (the median by which the solid metals' calculated surface energies exceed their liquids' measured surface tensions), were 1.3 J/m² too high on average, and their differences hardly beat predicting none (1.15 against 1.26 J/m²). The work functions of 41 faces, nearly all of elements, were 0.31 eV off, and 0.11 eV too low on average. Works between other compounds, and the distance, are unchecked. About a fifth of the library was added after this comparison: most of its magnets, ordered alloys and semimetals, every crystal of over 24 atoms, and those with Pr, Nd or a noble gas.", "properties": {"work of separation": {"bar": "missed, with an error in a change of 1.18 J/m², against a bar of 0.45 and 1.44 for predicting no change", "least_change_taken_as_resolved": "1.45 J/m²"}, "contact potential": {"bar": "missed, with an error in a change of 0.41 eV, against a bar of 0.30 and 0.82 for predicting no change", "least_change_taken_as_resolved": "0.45 eV"}}}, "warnings": ["Co₂Si is taken to have no magnetic order, and so has no spin here, whether or not r²SCAN would give it a moment.", "Nothing tests how far the two crystals would react in time, or whether this interface could be grown. Other faces, endings or oxygen contents can give very different values."], "substrate": {"formula": "V2AlC", "space_group": "P6_3/mmc", "lattice_lengths_A": [2.88, 2.88, 13.097], "face": "(0001)", "cells_in_the_ending": 1, "outer_planes_before_relaxing": "V, C at 1.1 Å, V at 2.3 Å", "on_the_relaxed_bare_face": "each element's outermost atom lies at a depth of 0.0 Å for V, 1.0 Å for C and 4.4 Å for Al", "bare_work_function_eV": 4.9}, "film": {"formula": "Co2Si", "space_group": "Pnma", "lattice_lengths_A": [4.798, 3.659, 6.982], "face": "(001)", "cells_in_the_ending": 1, "outer_planes_before_relaxing": "CoSi, Co at 1.1 Å, Co at 1.5 Å, CoSi at 2.4 Å", "on_the_relaxed_bare_face": "each element's outermost atom lies at a depth of 0.0 Å for Co and 0.2 Å for Si", "note": "The lattice lengths are the unstrained crystal's, and the bare levels the strained film's.", "bare_work_function_eV": 4.72}, "fit": "4 cells of Co₂Si(001) on 10 of V₂AlC(0001), with [100] along [1-100], in 71.8 Å² and 176 atoms; the film is strained by +4.0% and −1.6% in the plane and −0.3% along its normal", "values": {"work_of_separation_J_per_m2": 5.26, "shortest_distance_across_A": 2.26, "contact_potential_eV": -0.18}, "standard_errors": {}, "definitions": {"work_of_separation_J_per_m2": "The energy to part the interface into two relaxed slabs, with the film still strained.", "shortest_distance_across_A": "The shortest distance between an atom of the substrate and one of the film.", "contact_potential_eV": "The film's work function less the substrate's, on the bare faces that join."}, "search": ["the learned potential PET-MAD, with D3's dispersion, relaxed 32 placings of 2 pairs of endings, and has a work of separation of 5.79 J/m² for this one", "V₂AlC ends, before relaxing and in one cell of its face, in V, C at 1.1 Å, V at 2.3 Å", "Co₂Si ends, before relaxing and in one cell of its face, in CoSi, Co at 1.1 Å, Co at 1.5 Å, CoSi at 2.4 Å"], "other_endings": [], "bonding": "shortest distance across 2.26 Å (Co–V, the film's atom first); contacts within 1.17 times their covalent radii and 0.7 Å of both atoms' shortest: Co–V 22.3 per nm² at 2.26–2.90 Å, Si–V 16.7 per nm² at 2.45–2.92 Å", "structure": {"cell_A": [[0.0, 4.988, 0.0], [-14.399, 0.0, 0.0], [0.0, 0.0, 40.32]], "symbols": "Al V C V Al V C V Al V C V Al V C V Al V C V Al V C V Al V C V Al V C V Al V C V Al V C V Al V C V Al V C V Al V C V Al V C V Al V C V Al V C V Al V C V Al V C V Al V C V Al V C V Co Si Co Co Si Co Co Si Co Co Si Co Co Si Co Co Si Co Co Si Co Co Si Co Co Si Co Co Si Co Co Si Co Co Si Co Co Si Co Co Si Co Co Si Co Co Si Co Co Si Co Co Si Co Co Si Co Co Si Co Co Si Co Co Si Co Co Si Co Co Si Co Co Si Co Co Si Co Co Si Co Co Si Co Co Si Co Co Si Co Co Si Co Co Si Co", "substrate_atoms": 80, "positions_from_the_learned_potential_A": [[-11.52, 1.67, 7.45], [-10.08, 0.83, 9.65], [-11.52, 0.0, 10.78], [-11.52, 1.67, 11.91], [-10.08, 0.83, 14.06], [-11.51, 1.67, 16.22], [-11.51, 4.99, 17.34], [-10.06, 0.81, 18.42], [-12.96, 4.16, 7.45], [-11.52, 3.33, 9.65], [-12.96, 2.5, 10.78], [-12.96, 4.16, 11.91], [-11.52, 3.33, 14.06], [-12.94, 4.16, 16.2], [-12.96, 2.48, 17.31], [-11.56, 3.33, 18.49], [-8.64, 1.67, 7.45], [-7.2, 0.83, 9.65], [-8.64, 0.0, 10.78], [-8.64, 1.67, 11.91], [-7.2, 0.83, 14.06], [-8.64, 1.69, 16.25], [-8.64, 4.96, 17.35], [-7.21, 0.81, 18.42], [-10.08, 4.16, 7.45], [-8.64, 3.33, 9.65], [-10.08, 2.5, 10.78], [-10.08, 4.16, 11.91], [-8.64, 3.33, 14.06], [-10.06, 4.14, 16.23], [-10.08, 2.52, 17.38], [-8.64, 3.34, 18.64], [-5.76, 1.67, 7.45], [-4.32, 0.83, 9.65], [-5.76, 0.0, 10.78], [-5.76, 1.67, 11.91], [-4.32, 0.83, 14.06], [-5.77, 1.67, 16.22], [-5.76, 4.99, 17.34], [-4.29, 0.82, 18.46], [-7.2, 4.16, 7.45], [-5.76, 3.33, 9.65], [-7.2, 2.5, 10.78], [-7.2, 4.16, 11.91], [-5.76, 3.33, 14.06], [-7.21, 4.14, 16.23], [-7.2, 2.52, 17.38], [-5.72, 3.33, 18.48], [-2.88, 1.67, 7.45], [-1.44, 0.83, 9.65], [-2.88, 0.0, 10.78], [-2.88, 1.67, 11.91], [-1.44, 0.83, 14.06], [-2.87, 1.65, 16.19], [-2.88, 0.01, 17.29], [-1.44, 0.8, 18.56], [-4.32, 4.16, 7.45], [-2.88, 3.33, 9.65], [-4.32, 2.5, 10.78], [-4.32, 4.16, 11.91], [-2.88, 3.33, 14.06], [-4.34, 4.16, 16.2], [-4.32, 2.48, 17.31], [-2.87, 3.3, 18.36], [-14.4, 1.67, 7.45], [-12.96, 0.83, 9.65], [-14.4, 0.0, 10.78], [-14.4, 1.67, 11.91], [-12.96, 0.83, 14.06], [-0.0, 1.65, 16.19], [-0.0, 0.01, 17.29], [-12.98, 0.82, 18.46], [-1.44, 4.16, 7.45], [-14.4, 3.33, 9.65], [-1.44, 2.5, 10.78], [-1.44, 4.16, 11.91], [0.0, 3.33, 14.06], [-1.44, 4.17, 16.19], [-1.44, 2.46, 17.31], [-0.01, 3.3, 18.36], [-12.24, 4.07, 32.87], [-12.24, 1.7, 32.7], [-14.04, 0.38, 31.96], [-14.04, 2.84, 31.58], [-12.24, 4.03, 30.69], [-12.24, 1.42, 30.42], [-14.04, 4.74, 29.58], [-14.03, 2.06, 29.29], [-12.23, 3.26, 28.51], [-12.24, 0.76, 28.04], [-14.03, 4.53, 27.31], [-14.03, 2.23, 27.01], [-12.23, 3.91, 26.11], [-12.23, 1.61, 25.81], [-14.03, 0.39, 25.08], [-14.03, 2.9, 24.63], [-12.23, 4.09, 23.82], [-12.25, 1.4, 23.55], [-14.05, 4.75, 22.68], [-14.06, 2.14, 22.48], [-12.27, 3.26, 21.55], [-12.22, 0.75, 21.16], [-14.04, 4.56, 20.45], [-14.02, 2.11, 20.23], [-1.44, 4.07, 32.87], [-1.44, 1.7, 32.7], [-3.24, 0.38, 31.96], [-3.24, 2.84, 31.58], [-1.44, 4.03, 30.69], [-1.44, 1.42, 30.42], [-3.24, 4.74, 29.58], [-3.24, 2.06, 29.29], [-1.44, 3.26, 28.51], [-1.44, 0.76, 28.04], [-3.24, 4.53, 27.31], [-3.24, 2.23, 27.01], [-1.44, 3.91, 26.11], [-1.44, 1.61, 25.81], [-3.24, 0.39, 25.08], [-3.24, 2.9, 24.63], [-1.44, 4.07, 23.82], [-1.44, 1.41, 23.58], [-3.23, 4.75, 22.68], [-3.22, 2.14, 22.48], [-1.44, 3.33, 21.49], [-1.44, 0.87, 21.18], [-3.23, 4.56, 20.45], [-3.26, 2.11, 20.23], [-5.04, 4.07, 32.87], [-5.04, 1.7, 32.7], [-6.84, 0.38, 31.96], [-6.84, 2.84, 31.58], [-5.04, 4.03, 30.69], [-5.04, 1.42, 30.42], [-6.84, 4.74, 29.58], [-6.84, 2.06, 29.29], [-5.04, 3.26, 28.51], [-5.04, 0.76, 28.04], [-6.84, 4.53, 27.31], [-6.84, 2.23, 27.01], [-5.04, 3.91, 26.11], [-5.04, 1.61, 25.81], [-6.84, 0.38, 25.07], [-6.84, 2.88, 24.62], [-5.04, 4.09, 23.83], [-5.03, 1.4, 23.55], [-6.85, 4.7, 22.66], [-6.83, 2.08, 22.47], [-5.01, 3.26, 21.55], [-5.06, 0.75, 21.16], [-6.85, 4.39, 20.46], [-6.75, 2.09, 20.23], [-8.64, 4.07, 32.87], [-8.64, 1.7, 32.7], [-10.44, 0.38, 31.96], [-10.44, 2.84, 31.58], [-8.64, 4.03, 30.69], [-8.64, 1.42, 30.42], [-10.44, 4.74, 29.58], [-10.44, 2.06, 29.29], [-8.63, 3.26, 28.51], [-8.64, 0.76, 28.04], [-10.43, 4.53, 27.31], [-10.44, 2.23, 27.01], [-8.64, 3.91, 26.11], [-8.64, 1.61, 25.81], [-10.43, 0.38, 25.07], [-10.43, 2.88, 24.62], [-8.64, 4.07, 23.83], [-8.64, 1.39, 23.52], [-10.43, 4.7, 22.66], [-10.45, 2.08, 22.46], [-8.64, 3.19, 21.48], [-8.64, 0.71, 20.96], [-10.43, 4.39, 20.46], [-10.52, 2.09, 20.23]], "relaxed_positions_A": [[-11.52, 1.67, 7.45], [-10.08, 0.83, 9.65], [-11.52, 0.0, 10.78], [-11.52, 1.67, 11.91], [-10.08, 0.83, 14.06], [-11.51, 1.67, 16.21], [-11.52, 4.99, 17.34], [-10.08, 0.82, 18.43], [-12.96, 4.16, 7.45], [-11.52, 3.33, 9.65], [-12.96, 2.5, 10.78], [-12.96, 4.16, 11.91], [-11.52, 3.33, 14.06], [-12.95, 4.17, 16.19], [-12.96, 2.5, 17.3], [-11.56, 3.33, 18.48], [-8.64, 1.67, 7.45], [-7.2, 0.83, 9.65], [-8.64, 0.0, 10.78], [-8.64, 1.67, 11.91], [-7.2, 0.83, 14.06], [-8.64, 1.68, 16.24], [-8.64, 4.97, 17.36], [-7.2, 0.82, 18.43], [-10.08, 4.16, 7.45], [-8.64, 3.33, 9.65], [-10.08, 2.5, 10.78], [-10.08, 4.16, 11.91], [-8.64, 3.33, 14.06], [-10.07, 4.14, 16.23], [-10.08, 2.52, 17.38], [-8.64, 3.33, 18.63], [-5.76, 1.67, 7.45], [-4.32, 0.83, 9.65], [-5.76, 0.0, 10.78], [-5.76, 1.67, 11.91], [-4.32, 0.83, 14.06], [-5.76, 1.67, 16.21], [-5.75, 4.99, 17.34], [-4.3, 0.84, 18.46], [-7.2, 4.16, 7.45], [-5.76, 3.33, 9.65], [-7.2, 2.5, 10.78], [-7.2, 4.16, 11.91], [-5.76, 3.33, 14.06], [-7.21, 4.14, 16.23], [-7.2, 2.52, 17.38], [-5.72, 3.33, 18.48], [-2.88, 1.67, 7.45], [-1.44, 0.83, 9.65], [-2.88, 0.0, 10.78], [-2.88, 1.67, 11.91], [-1.44, 0.83, 14.06], [-2.88, 1.67, 16.18], [-2.87, 0.03, 17.29], [-1.44, 0.84, 18.55], [-4.32, 4.16, 7.45], [-2.88, 3.33, 9.65], [-4.32, 2.5, 10.78], [-4.32, 4.16, 11.91], [-2.88, 3.33, 14.06], [-4.33, 4.17, 16.19], [-4.32, 2.5, 17.3], [-2.88, 3.33, 18.35], [-14.4, 1.67, 7.45], [-12.96, 0.83, 9.65], [-14.4, 0.0, 10.78], [-14.4, 1.67, 11.91], [-12.96, 0.83, 14.06], [-0.0, 1.67, 16.18], [-0.01, 0.03, 17.29], [-12.98, 0.84, 18.46], [-1.44, 4.16, 7.45], [-14.4, 3.33, 9.65], [-1.44, 2.5, 10.78], [-1.44, 4.16, 11.91], [0.0, 3.33, 14.06], [-1.44, 4.19, 16.18], [-1.44, 2.48, 17.31], [-0.0, 3.33, 18.35], [-12.24, 4.03, 32.92], [-12.24, 1.66, 32.75], [-14.04, 0.35, 32.01], [-14.04, 2.8, 31.64], [-12.24, 4.0, 30.75], [-12.24, 1.38, 30.48], [-14.04, 4.71, 29.64], [-14.04, 2.03, 29.35], [-12.24, 3.22, 28.56], [-12.24, 0.73, 28.1], [-14.04, 4.5, 27.36], [-14.04, 2.19, 27.07], [-12.24, 3.88, 26.17], [-12.24, 1.57, 25.87], [-14.03, 0.34, 25.12], [-14.04, 2.84, 24.66], [-12.24, 4.06, 23.86], [-12.25, 1.37, 23.59], [-14.06, 4.72, 22.7], [-14.07, 2.1, 22.49], [-12.27, 3.25, 21.58], [-12.2, 0.74, 21.19], [-14.02, 4.55, 20.45], [-13.99, 2.1, 20.23], [-1.44, 4.03, 32.92], [-1.44, 1.66, 32.75], [-3.24, 0.35, 32.01], [-3.24, 2.8, 31.64], [-1.44, 4.0, 30.75], [-1.44, 1.38, 30.48], [-3.24, 4.71, 29.64], [-3.24, 2.03, 29.35], [-1.44, 3.22, 28.56], [-1.44, 0.73, 28.1], [-3.24, 4.5, 27.36], [-3.24, 2.19, 27.07], [-1.44, 3.88, 26.17], [-1.44, 1.57, 25.87], [-3.24, 0.34, 25.12], [-3.24, 2.84, 24.66], [-1.44, 4.02, 23.86], [-1.44, 1.35, 23.63], [-3.22, 4.72, 22.7], [-3.21, 2.1, 22.49], [-1.44, 3.35, 21.46], [-1.44, 0.86, 21.22], [-3.25, 4.55, 20.45], [-3.28, 2.1, 20.23], [-5.04, 4.03, 32.92], [-5.04, 1.66, 32.75], [-6.84, 0.35, 32.01], [-6.84, 2.8, 31.64], [-5.04, 4.0, 30.75], [-5.04, 1.38, 30.48], [-6.84, 4.71, 29.64], [-6.84, 2.03, 29.35], [-5.04, 3.22, 28.56], [-5.04, 0.73, 28.1], [-6.84, 4.5, 27.36], [-6.84, 2.19, 27.07], [-5.04, 3.88, 26.17], [-5.04, 1.57, 25.87], [-6.84, 0.34, 25.11], [-6.83, 2.83, 24.65], [-5.03, 4.06, 23.86], [-5.02, 1.37, 23.59], [-6.85, 4.66, 22.7], [-6.83, 2.03, 22.48], [-5.01, 3.25, 21.58], [-5.07, 0.74, 21.19], [-6.84, 4.39, 20.47], [-6.79, 2.11, 20.24], [-8.64, 4.03, 32.92], [-8.64, 1.66, 32.75], [-10.44, 0.35, 32.01], [-10.44, 2.8, 31.64], [-8.64, 4.0, 30.75], [-8.64, 1.38, 30.48], [-10.44, 4.71, 29.64], [-10.44, 2.03, 29.35], [-8.64, 3.22, 28.56], [-8.64, 0.73, 28.1], [-10.44, 4.5, 27.36], [-10.44, 2.19, 27.07], [-8.64, 3.88, 26.17], [-8.64, 1.57, 25.87], [-10.44, 0.34, 25.11], [-10.44, 2.83, 24.65], [-8.64, 4.04, 23.88], [-8.64, 1.36, 23.57], [-10.42, 4.66, 22.7], [-10.44, 2.03, 22.48], [-8.64, 3.18, 21.52], [-8.64, 0.68, 21.02], [-10.43, 4.39, 20.47], [-10.48, 2.11, 20.24]], "largest_force_eV_per_A": 0.057}, "notes_on_the_results": {"warnings": ["Co₂Si relaxed to a volume 6% under that of the measured structure from which it started."]}, "run_times": ["structure search with the learned potential PET-MAD and D3 (176 atoms): 159 s on 16 vCPUs (Intel Xeon).", "r²SCAN+rVV10 relaxation of a slab in our DFT code, 3 runs (80 to 176 atoms): 36 to 1,089 s each on 16 vCPUs (AMD EPYC, Intel Xeon).", "r²SCAN+rVV10 single point of a slab in our DFT code, 3 runs (80 to 176 atoms): 44 to 275 s each on 16 vCPUs (AMD EPYC, Intel Xeon)."]}